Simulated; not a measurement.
{"formula": "Ni2Pd5Cu", "space_group": "I4/mmm", "property": "altermagnetism and spin splitting", "method": {"name": "r²SCAN", "program": "dft", "known_error": "Its classing of a given order agreed with a second analysis for all 137 antiferromagnets in our tests, so it is as sure as the calculated order and structure."}, "notes": ["The remaining notes are on the crystal's structure and ground state.", "r²SCAN can give a metal moments that are too large, or that the real one lacks, and can choose the wrong order."], "caution": "The crystal's structure or ground state is in some doubt; see the notes after the results.", "structure": {"cell": {"a": 6.244, "c": 5.653}, "sites": [["Ni", "4c", 0, 0.5, 0], ["Pd", "2a", 0, 0, 0], ["Pd", "8f", 0.25, 0.25, 0.25], ["Cu", "2b", 0, 0, 0.5]], "relaxed_in": "r²SCAN", "starting_structure": "a calculated one from the Alexandria database"}, "values": {"is_altermagnet": false, "largest_spin_moment_within_a_sphere_μB": 1.12, "best_other_order_less_best_altermagnet_meV_per_magnetic_atom": -71}, "ground_state": {"method": "r²SCAN", "program": "dft", "energy_above_hull_meV_per_atom": 93, "magnetic_order": "antiferromagnetic", "kind_of_order_is_decided_in_this_method": false}, "notes_on_the_results": {"notes": ["In the calculated order, spins are parallel out to 2.83 Å, and opposed in half of the Ni–Ni pairs at 4.42 Å and in half at 5.24 Å. The real crystal's pattern can be another.", "It isn't an altermagnet, since a translation takes one spin's atoms to the other's, which makes the two spins' bands the same at every k-point. Of the orders that were searched, the best altermagnet lies 71 meV per Ni higher. That compares the best order of each sort on the structure and k-points of the search's rougher runs, and so leaves out what each gains by relaxing.", "The remaining notes are on the crystal's structure and ground state.", "The magnetic order is undecided, since the lowest states are too close to rank with confidence.", "In its magnetic order, a distortion strains the crystal by up to 0.2%, which is averaged out in the structure that is given."]}}